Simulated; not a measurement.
{"material": "amorphous Si₅₇B₂₃La₂₀ oxide", "family": "silicate glasses and oxynitrides", "design": {"base": "Si", "second": "La", "second_percent": 20, "third": "B", "third_percent": 23, "fourth": null, "fourth_percent": 0, "nitrogen": 0}, "nominal_atomic_percent": {"B": 8.26, "La": 7.18, "O": 64.09, "Si": 20.47}, "method": "The learned potential PET-MAD-S 1.6 cooled 6 melts of about 103 atoms (starting temperature 3800 to 4400 K) at 100 to 120 K/ps, with its pressure corrected to DFT's, to 45% of their starting temperature, and then to 300 K in a few ps. r²SCAN+rVV10 then relaxed each glass's atoms and volume at 0 K. Springs kept the hot anions from pairing. So fast a quench leaves more disorder than a real glass has, and the composition may really crystallise or unmix. VASP then calculated the cells in r²SCAN+rVV10 at one k-point, without spin. A cell counts as relaxed if no force is over 0.15 eV/Å. A learned potential proposes how the ions follow a strain or a field, and directions in which it slides are pinned. That can leave one cell's modulus a fifth too high. The moduli are Voigt's averages, an upper bound. Neighbours are counted within 1.32 times the cation's usual distance to its three nearest anions, and their means are over the cations. The mean bond length averages each kind of bond's median. The formation energy is from the elements' crystals and molecules, whose runs had their own cutoff and k-meshes, with no correction. ε∞ and the Born charges are plain r²SCAN's. The spectrum is VASP's r²SCAN+U, with a U of 3 eV on La's 4f shell, in Dudarev's form. It is of independent electrons on a 2×2×2 mesh, with the empty bands raised by HSE06's shift from r²SCAN+U's levels. Tauc's line is fitted where α is 30,000 to 200,000 per cm, and no gap is given where it ends well below the cells' lowest transitions. The index is at 633 nm, from ε∞ in a finite field, with that spectrum's dispersion.", "check_against_measurements": {"summary": "Against measurements on dense films and bulk glasses of oxides and oxynitrides, this method's mean error, and its root-mean-square error in a change, were: density 1% low and 5% (45 cases); Young's modulus 18% low and 21% (29 cases); index 1% high and 3% (34 cases); dielectric constant κ 3% low and 37% (76 cases); Tauc gap 13% low and 23% (31 cases, and 1 with no value). Over amorphous materials of all sorts, they were 1% high and 2% for 50 bond lengths, and 1% high and 13% for 53 coordination numbers. No formation energy or thermal conductivity was compared. Those cases had no U on La, so the Tauc gap and the index with it haven't been compared with measurements.", "properties": {"density": {"bar": "met", "least_change_taken_as_resolved": "12%"}, "Young's modulus": {"bar": "missed, with an error in a change of 21% (23% among films), against a bar of 11% and 64% for predicting no change", "least_change_taken_as_resolved": "26%"}, "refractive index": {"bar": "missed, with an error in a change of 4.1% among films, against a bar of 3.5% and 19% for predicting no change", "least_change_taken_as_resolved": "7%"}, "dielectric constant κ": {"bar": "missed, with an error in a change of 37% (45% among films), against a bar of 15% and 90% for predicting no change", "least_change_taken_as_resolved": "45%"}, "Tauc gap": {"bar": "missed, with an error in a change of 23%, against a bar of 9% and 39% for predicting no change", "least_change_taken_as_resolved": "26%"}, "mean bond length": {"bar": "missed, with an error in a change of 2.7% among films, against a bar of 2% and 22% for predicting no change", "least_change_taken_as_resolved": "4%"}, "mean coordination number": {"bar": "missed, with an error in a change of 13% (15% among films), against a bar of 10% and 69% for predicting no change", "least_change_taken_as_resolved": "17%"}}}, "density_g_per_cm3": {"mean": 3.251, "standard_error": 0.019, "cells": 6}, "youngs_modulus_gpa": {"mean": 56.449, "standard_error": 3.81, "cells": 6}, "refractive_index": {"mean": 1.621, "standard_error": 0.002, "cells": 4}, "static_dielectric_constant": {"mean": 7.156, "standard_error": 0.145, "cells": 4}, "tauc_gap_ev": {"mean": 6.646, "standard_error": 0.095, "cells": 4}, "mean_coordination": {"mean": 4.405, "standard_error": 0.023, "cells": 6}, "mean_bond_length_angstrom": {"mean": 1.881, "standard_error": 0.007, "cells": 6}, "formation_energy_ev_per_atom": {"mean": -3.047, "standard_error": 0.006, "cells": 6}, "reuss_lower_bound_on_youngs_modulus_gpa": 41.148, "neighbours": {"B": {"O": {"number": 3.118, "median_distance_angstrom": 1.383}}, "La": {"O": {"number": 6.978, "median_distance_angstrom": 2.544}}, "O": {"B": {"number": 0.402, "median_distance_angstrom": 1.383}, "La": {"number": 0.793, "median_distance_angstrom": 2.544}, "Si": {"number": 1.275, "median_distance_angstrom": 1.625}}, "Si": {"O": {"number": 4.008, "median_distance_angstrom": 1.625}}}, "spectrum": {"note": "Near and below the gap it includes the defect states that so fast a quench leaves.", "photon_energy_ev": [5.6, 6.1, 6.6, 7.1, 7.6, 8.1, 8.6, 9.1, 9.6], "epsilon_2": [0.0, 0.005, 0.025, 0.117, 0.346, 0.815, 1.417, 1.844, 1.992]}, "notes_on_the_results": {"remarks": ["HSE06's highest filled and lowest empty levels at Γ, which may be a defect's, lie 5.85, 6.29, 5.78, 5.63 eV apart in the cells. It puts the six levels on each side of the gap 1.20 eV further apart, on average, than r²SCAN+U does.", "Tauc's line is fitted to the cells' mean r²SCAN+U spectrum of independent electrons, raised by that much, where α is 30,000 to 200,000 cm⁻¹. α first reaches 10,000 cm⁻¹ at 6.85 eV and 100,000 cm⁻¹ at 7.80 eV.", "The cells' own indices are 1.623, 1.627, 1.617, 1.618, and those cells' mean density is 3.243 g/cm³."]}, "run_times": ["melt and quench on the learned potential PET-MAD-S 1.6 (with VASP's single points, to correct its pressure), 6 runs (103 atoms): 3,793 to 8,701 s each on 4 vCPUs (AMD EPYC, Intel Xeon).", "r²SCAN+rVV10 relaxation in VASP, 6 runs (103 atoms): 337 to 1,125 s each on 16 vCPUs (AMD EPYC, Intel Xeon).", "r²SCAN response to a field in VASP, 4 runs (103 atoms): 2,185 to 2,773 s each on 16 vCPUs (AMD EPYC).", "r²SCAN response to a field in VASP (again, by damped steps, as the Born charges had missed their sum rule), 2 runs (103 atoms): 2,764 to 8,833 s each on 16 vCPUs (AMD EPYC).", "r²SCAN+rVV10 force constants in VASP, 4 runs (103 atoms): 484 to 867 s each on 16 vCPUs (AMD EPYC, Intel Xeon).", "r²SCAN+rVV10 elastic constants in VASP, 6 runs (103 atoms): 901 to 2,126 s each on 16 vCPUs (AMD EPYC).", "HSE06 levels in VASP, 4 runs (103 atoms): 226 to 323 s each on 16 vCPUs (AMD EPYC).", "r²SCAN+U levels in VASP, 4 runs (103 atoms): 156 to 284 s each on 4 vCPUs (AMD EPYC, Intel Xeon).", "r²SCAN+U optical spectrum in VASP, 4 runs (103 atoms): 447 to 1,174 s each on 16 vCPUs (AMD EPYC)."]}